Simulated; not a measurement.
{"formula": "Ba2Mg4Zn3Al", "space_group": "P-4m2", "property": "electric field gradients and quadrupole couplings", "method": {"name": "r²SCAN", "program": "dft", "known_error": "In our tests on 74 crystals, none a known magnet or with a U, 83 quadrupole couplings lay typically 10% from the measured ones, but small ones can be far off, and in four salts with nearly degenerate d orbitals Fe's Mössbauer splittings were mostly 1.6 to 3 times too large."}, "notes": ["The gradients are for atoms at rest. Vzz is the tensor's principal value of largest size. A coupling is the size of eQVzz/h, for the isotope's tabulated quadrupole moment Q (Stone, IAEA, INDC(NDS)-0833, 2021). A site's number counts its element's sites in the structure's order.", "The gradients are those of the magnetic state, whose order, uneven filling of the orbitals or slight distortion can give a site a gradient or an asymmetry that the structure's symmetry forbids. Where it makes a site's atoms differ, the largest is given. An NQR line leaves out the hyperfine field of that order, which would split it.", "The remaining notes are on the crystal's structure and ground state.", "r²SCAN can give a metal moments that are too large, or that the real one lacks, and can choose the wrong order."], "caution": "Some of these results are doubtful; see the notes after them.", "values": {"sites": {"Ba": {"Vzz_1e21_V_per_m2": -1.25, "asymmetry": 0.34, "isotope": "137Ba", "quadrupole_coupling_size_MHz": 7.15, "highest_NQR_line_MHz": 3.64}, "Mg1": {"Vzz_1e21_V_per_m2": 1.48, "asymmetry": 0.0, "isotope": "25Mg", "quadrupole_coupling_size_MHz": 7.11, "highest_NQR_line_MHz": 2.13}, "Mg2": {"Vzz_1e21_V_per_m2": 1.36, "asymmetry": 0.0, "isotope": "25Mg", "quadrupole_coupling_size_MHz": 6.56, "highest_NQR_line_MHz": 1.97}, "Mg3": {"Vzz_1e21_V_per_m2": -0.7, "asymmetry": 0.82, "isotope": "25Mg", "quadrupole_coupling_size_MHz": 3.38, "highest_NQR_line_MHz": 0.921}, "Zn1": {"Vzz_1e21_V_per_m2": null}, "Zn2": {"Vzz_1e21_V_per_m2": -0.83, "asymmetry": 0.65, "isotope": "67Zn", "quadrupole_coupling_size_MHz": 2.46, "highest_NQR_line_MHz": 0.691}, "Al": {"Vzz_1e21_V_per_m2": -2.21, "asymmetry": 0.0, "Vzz_axis": "along c", "isotope": "27Al", "quadrupole_coupling_size_MHz": 7.82, "highest_NQR_line_MHz": 2.35}}}, "structure": {"cell": {"a": 4.913, "c": 11.042}, "sites": [["Ba", "2g", 0, 0.5, 0.2596], ["Mg", "1a", 0, 0, 0], ["Mg", "1b", 0.5, 0.5, 0], ["Mg", "2g", 0, 0.5, 0.6291], ["Zn", "1c", 0.5, 0.5, 0.5], ["Zn", "2g", 0, 0.5, 0.8805], ["Al", "1d", 0, 0, 0.5]], "relaxed_in": "r²SCAN", "starting_structure": "a calculated one from the Alexandria database"}, "ground_state": {"method": "r²SCAN", "program": "dft", "energy_above_hull_meV_per_atom": 89, "magnetic_order": "ferromagnetic", "kind_of_order_is_decided_in_this_method": false}, "notes_on_the_results": {"notes": ["In 10²¹ V/m², Vzz comes out as +0.32 (asymmetry 0.00) at Zn1. That isn't given as a value, since it changes much with the k-points.", "By Löwdin's projections, Al's p orbital along the axis of Vzz holds 1.09 electrons, and the two across it 1.01 each on average. These counts move charge from anions to cations, so they compare only between sites with like neighbours, and to about 0.03 electron. In our tests an imbalance of under 0.2 electron followed the gradient poorly.", "At Ba, Mg1, Mg2, Mg3 and Zn2, a coarser mesh of k-points may change the gradient by up to a quarter, or by 0.04 × 10²¹ V/m² where it is small.", "Where the asymmetry is near 1, Vzz's sign and axis say little.", "The remaining notes are on the crystal's structure and ground state.", "The magnetic order is undecided, since no order with opposed spins was tried."]}, "run_times": {"this_property": ["r²SCAN single point with electric field gradients, 2 runs (10 atoms, spin-polarised): 51 s (648 k-points) and 62 s (1,440 k-points) on 16 vCPUs (AMD EPYC).", "r²SCAN single point (10 atoms, 300 k-points, spin-polarised): 2.4 min on 4 vCPUs (AMD EPYC).", "Together these used 40 vCPU-minutes."]}}